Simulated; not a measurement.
{"formula": "Ir2(SO4)3", "space_group": "R-3", "property": "refractive index and optical absorption", "method": {"name": "r²SCAN by independent particles, moved to HSE06's gap, without excitons, local fields, phonons or spin–orbit coupling", "program": "dft", "known_error": "In our tests on 54 crystals with direct gaps over 1.2 eV, it missed the refractive index measured below the gap by 3% on average, while Abbe numbers were about a quarter too high, and absorption near the edge was often only half the measured."}, "notes": ["If p, d or f levels of Ir form a band edge, spin–orbit coupling mixes them, which can brighten a weak or forbidden transition, though not one that parity forbids.", "If this gap lies between the filled and the empty d levels of Ir, excitations within that shell can absorb light far below it.", "The onsets share the error of HSE06's gap. We have no test on such crystals, and in our tests on nine compounds of Pd, Pt or Ir without moments, none an oxide, fluoride or chloride, HSE06 missed the measured gap by 0.3 eV on average, either way.", "Coordinates of k are in the reciprocal axes of the conventional cell.", "The remaining notes are on the crystal's structure and ground state.", "In our tests on compounds of Rh, Ir, Pd, Pt or Au with oxygen or a halogen, the gap in r²SCAN was typically 30 to 50% narrower than HSE06's, which may itself be too wide.", "With spin–orbit coupling a gap in r²SCAN is usually too narrow, so it needn't be nearer the real one than the gap without."], "caution": "Some of these results are doubtful; see the notes after them.", "values": {"refractive_index_at_long_wavelengths": 1.88, "electronic_permittivity": 3.52, "refractive_index_at_589_nm": 1.92, "refractive_index_at_589_nm_by_polarisation": {"across c": 1.93, "along c": 1.91}, "birefringence_at_long_wavelengths": 0.01, "birefringence_at_589_nm": 0.012, "abbe_number": 26, "onset_of_direct_absorption_at_1_per_μm_eV": 3.99, "onset_above_band_gap_eV": 0.04, "onset_of_direct_absorption_at_10_per_μm_eV": 4.34, "direct_absorption_at_589_nm_per_μm": 0, "efficiency_of_an_ideal_solar_cell_0.5_μm_thick_by_direct_absorption_percent": 0.0}, "structure": {"cell": {"a": 8.169, "c": 22.211}, "sites": [["Ir", "6c", 0, 0, 0.1433], ["Ir", "6c", 0, 0, 0.3466], ["S", "18f", 0.0029, 0.2944, 0.7493], ["O", "18f", 0.0011, 0.2145, 0.8086], ["O", "18f", 0.0539, 0.2174, 0.0869], ["O", "18f", 0.097, 0.5281, 0.0671], ["O", "18f", 0.0939, 0.525, 0.3693]], "relaxed_in": "r²SCAN", "starting_structure": "a guess, made by putting other elements into another crystal's structure, and relaxing or resizing it with learned potentials"}, "ground_state": {"method": "r²SCAN", "program": "dft", "energy_above_hull_meV_per_atom": 0, "magnetic_order": "none"}, "notes_on_the_results": {"notes": ["Every transition is moved up by 1.50 eV, which makes the least direct gap 3.98 eV, as in HSE06. The band gap in HSE06 is 3.94 eV, and without phonons nothing is absorbed between the two.", "The transition across r²SCAN's least direct gap, at a point near k = (0.01, 0.32, 0.73), is weak: its Kane energy 2|p|²/m is 0.02 eV, as a mean over polarisations (0.03 across c and 0.00 along c). No transition at that point up to 3.0 eV higher has a mean Kane energy of 1 eV.", "The polarisations' onsets lie close together: their spread, from where one reaches 1 per μm to where all do, is 0.04 eV.", "Up to 11 eV, the mean ε₂, smoothed, has peaks of 3.3 at 4.8 eV, 3.9 at 7.3 eV, 2.7 at 8.8 eV and 2.5 at 10.1 eV.", "Spin–orbit coupling, which is left out, narrows the least direct gap by 0.06 eV, and may move the onsets by as much."]}, "run_times": {"this_property": ["HSE06 single point with band energies (34 atoms, 25 k-points, bands at 6 k-points): 56 s on 16 vCPUs (AMD EPYC).", "r²SCAN single point with independent-particle optics, 2 runs (34 atoms, 50 k-points): 15 s (1 k-point for the optics, 67 empty bands) and 2.9 min (115 empty bands) on 16 vCPUs (AMD EPYC).", "Together these used 65 vCPU-minutes."]}}